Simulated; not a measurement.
{"what": "the Si 2p XPS line, atom by atom", "series": ["the Si 2p line in this stack, by the atom's bonds and depth, with typical atoms of the commonest and the most unlike bondings", "the core lines of SiO₂ on Si(001) (model 3) and of stacks of the same bonding, by the channel's share of Ge", "the Si 2p line of a film, from that of the Si₀.₇₅Ge₀.₂₅ beside it, by the film", "the Si 2p line of Si in each bonding at an interface, from that of the Si₀.₇₅Ge₀.₂₅ there, by the stack"], "stack": "SiO₂ on strained Si₀.₇₅Ge₀.₂₅(001)", "model": "The clean cell has 208 atoms and is 10.9 × 10.9 Å in the plane. It repeats 18 Å of Si₀.₇₅Ge₀.₂₅ and 12 Å of amorphous SiO₂, with no vacuum. In the plane the Si₀.₇₅Ge₀.₂₅ has r²SCAN's lattice constant of Si (a = 5.444 Å). The alloy is ordered, but its atoms that bond to the film's anions are all Si, and so are those that bear H. Its band edges are those of a 16-atom cell of another order, which in r²SCAN lay within 0.06 eV (about 10% of the gap) of the mean of six random 64-atom ones. The film is one small, fully bonded network of about 2.2 g/cm³, which stands in for the glass. The channel's atoms with one, two and three bonds to O number 2, 5 and 2 at interface 1, and 2, 5 and 0 at interface 2. The cell has the bonds of a model of SiO₂ on Si(001). That is one of 48 networks that were annealed by switching bonds under a model of springs, with six H atoms on chosen sorts of site. The learned potential PET-MAD relaxed the lowest, and r²SCAN chose among eight for a low energy, a clean gap, a small field in the channel and a usual density. The cell was aged until 47 anneals and pushes with PET-MAD proposed nothing that r²SCAN put 0.01 eV lower. r²SCAN then relaxed its atoms and its period. A real interface has many local structures, and this is only one. The disorder of so small a cell leaves a built-in field of about 0.5 V/nm in the film, in HSE06, which shifts its levels with depth. The alloy's order has two planes of pure Si and two of half Ge in turn, which a trend with depth will follow. The three planes beside interface 2 have no Ge.", "method": "XPS binding energies by ΔSCF in VASP 6.6.1, with plane waves to 420 eV and PAW potentials, in the screened hybrid HSE06, the meta-GGA r²SCAN and the GGA PBEsol, each self-consistent. A binding energy is the total energy with one core electron taken from one atom, less the ground state's, with the atoms held. The valence electrons relax about the hole. The hole is spherical and has no spin, and the other core electrons are frozen, so there are no multiplets, spin–orbit splittings, satellites or widths. The structures were relaxed beforehand in our DFT code's HSE06. The runs have the one k-point (¼, ¼, ¼). The electron leaves the cell, and the hole's periodic images are removed by this study's own solution of Komsa and Pasquarello's model, with the layers' calculated optical permittivities. That leaves a lone hole at its nearest interface, with the thick layer on each side going on for ever, and with any layer of under 8.5 Å between them as it is. No layer has free carriers. The PAW files are Ge_d_GW, H, O and Si_GW. VASP's warning from BRMIX comes once, as a charged cell's run starts from neutral atoms' densities, and is harmless there. Where mixing didn't settle, a run went on by direct minimisation, and any error from FEXCP is that first try's.", "known_errors": "Against measurements, this study's HSE06 values (r²SCAN's at metals) were off on average by 0.32 eV (28.4%) in 55 shifts of atoms at interfaces or defects (with the right sign in 50 of the 51 of 0.3 eV or more), 0.33 eV (12.1%) in 16 shifts between layers (with the right sign in 16 of the 16 of 0.3 eV or more) and 0.42 eV (42% of a typical shift of 1 eV) in 38 lines counted from another element's or from a metal's Fermi level. Our marks are 25% with nine right signs in ten for each of the first two groups, and 0.5 eV for the third. By those, the first misses. Without GeO₂'s values, whose miss led us to change Ge's PAW file, the first group was 0.29 eV (26.6%) off, and the first misses. 49 more measured values have no calculated one. A measured peak's assignment to a bonding is itself often inferred, and some were measured on another shell, as Ga's and Ge's 3d. Of the shifts in the first two groups, Si's 36 were 0.20 eV (10.8%) off. As a test of the frozen core, HSE06's shifts between gas molecules were set against all-electron ΔSCF in PySCF: Si 2p was, on average over 5 shifts, 0.26 eV (12%) too large. In r²SCAN, a cell of twice the area moved six shifts in three clean stacks by up to 0.04 eV (4% of a shift of 1 eV), and a 4 × 4 mesh of k-points by up to 0.01. A shift between two layers includes this model's interface dipole. Its error can only be judged from the band offsets, which have the functional's own error too.", "conventions": "A shift is positive where the binding energy is higher, and counts from a layer's mean line in the clean stack: Si 2p from that of the Si₀.₇₅Ge₀.₂₅. A mean line is that of the layer's regular inner atoms, with their mean initial state and the mean screening of up to three of them. A shift's initial-state part is that of the core's Kohn–Sham level in the ground state, and its final-state part is the rest, which comes from how the hole is screened. Each binding energy is calculated as a difference from the same line in a gas, and put on an absolute scale by the measured Si 2p at 107.3 eV in SiH₄ (as given in Ozaki, arXiv:1607.05544, 2016). A shift uses no measured value. The valence edge of Si₀.₇₅Ge₀.₂₅ is its bulk's, at the layer's middle in the clean stack, in each functional's own bands, and a crystal's includes spin–orbit coupling. Its distance from this cell's last filled level is our DFT code's, with r²SCAN's for PBEsol. A measurement from the Fermi level is higher by that level's height over the edge. An IAO charge is an atom's charge in our DFT code's intrinsic atomic orbitals, in HSE06, without the hole. Atoms keep their numbers in the clean stack. A depth counts from the plane that divides two layers, which an interface's own atoms can lie on either side of. Both interfaces are strained Si₀.₇₅Ge₀.₂₅(001) under SiO₂.", "mean_lines": [{"line": "Si 2p", "layer": "Si₀.₇₅Ge₀.₂₅", "inner_atoms": 56, "of_which_a_hole_counts_in_the_mean": 1, "shift_eV": "the zero", "Si 2p binding energy from the valence edge of Si₀.₇₅Ge₀.₂₅, eV": {"HSE06": 99.41, "r²SCAN": 99.53, "PBEsol": 99.84}, "standard_deviation_of_their_initial_state_shifts_in_PBEsol_eV": 0.09, "slope_of_the_layer's_initial_state_shifts_along_z_in_PBEsol_eV_per_nm": -0.04, "part of the line that is screening by the other layers, in the continuum model, eV": 0.02}, {"line": "Si 2p", "layer": "amorphous SiO₂", "inner_atoms": 17, "of_which_a_hole_counts_in_the_mean": 3, "shift_eV": {"HSE06": 4.19, "r²SCAN": 4.3, "PBEsol": 3.9}, "Si 2p binding energy from the valence edge of Si₀.₇₅Ge₀.₂₅, eV": {"HSE06": 103.6, "r²SCAN": 103.83, "PBEsol": 103.75}, "standard_deviation_of_their_initial_state_shifts_in_PBEsol_eV": 0.22, "slope_of_the_layer's_initial_state_shifts_along_z_in_PBEsol_eV_per_nm": 0.67, "part of the line that is screening by the other layers, in the continuum model, eV": -0.24}], "atoms_with_a_hole": [{"atom": "Si89", "place": "2.4 Å into the Si₀.₇₅Ge₀.₂₅ from interface 1", "bonds_angstrom": {"O107": 1.637, "Si83": 2.313, "Si104": 2.333, "Si86": 2.338}, "iao_charge": 0.47, "Si 2p shift, eV": {"HSE06": 0.48, "r²SCAN": 0.49, "PBEsol": 0.4}, "parts_of_PBEsol's_shift_eV": {"initial_state": 0.01, "final_state": 0.39}}, {"atom": "Si102", "place": "1.0 Å into the Si₀.₇₅Ge₀.₂₅ from interface 1", "bonds_angstrom": {"H109": 1.473, "Si97": 2.332, "Si94": 2.335, "Ge91": 2.365}, "iao_charge": 0.02, "Si 2p shift, eV": {"HSE06": -0.04, "r²SCAN": -0.01, "PBEsol": -0.06}, "parts_of_PBEsol's_shift_eV": {"initial_state": -0.4, "final_state": 0.34}}, {"atom": "Si104", "place": "0.9 Å into the Si₀.₇₅Ge₀.₂₅ from interface 1", "bonds_angstrom": {"O196": 1.64, "O144": 1.649, "Si96": 2.307, "Si89": 2.333}, "iao_charge": 1.03, "Si 2p shift, eV": {"HSE06": 1.66, "r²SCAN": 1.69, "PBEsol": 1.48}, "parts_of_PBEsol's_shift_eV": {"initial_state": 0.77, "final_state": 0.71}}, {"atom": "Si97", "place": "0.5 Å into the Si₀.₇₅Ge₀.₂₅ from interface 1", "bonds_angstrom": {"O197": 1.616, "O107": 1.618, "O108": 1.627, "Si102": 2.332}, "iao_charge": 1.44, "Si 2p shift, eV": {"HSE06": 2.17, "r²SCAN": 2.24, "PBEsol": 1.97}, "parts_of_PBEsol's_shift_eV": {"initial_state": 0.8, "final_state": 1.17}}, {"atom": "Si105", "place": "0.6 Å into the amorphous SiO₂ from interface 1", "bonds_angstrom": {"O200": 1.646, "O174": 1.652, "Si100": 2.304, "Ge103": 2.394}, "iao_charge": 1.06, "Si 2p shift, eV": {"HSE06": 1.81, "r²SCAN": 1.84, "PBEsol": 1.62}, "parts_of_PBEsol's_shift_eV": {"initial_state": 0.89, "final_state": 0.73}}, {"atom": "Si123", "place": "1.1 Å into the amorphous SiO₂ from interface 1", "bonds_angstrom": {"O188": 1.599, "O203": 1.609, "O171": 1.616, "O152": 1.627}, "iao_charge": 1.83, "Si 2p shift, eV": {"HSE06": 3.62, "r²SCAN": 3.73, "PBEsol": 3.34}, "parts_of_PBEsol's_shift_eV": {"initial_state": 1.46, "final_state": 1.88}}, {"atom": "Si125", "place": "1.4 Å into the amorphous SiO₂ from interface 1", "bonds_angstrom": {"O152": 1.635, "O201": 1.636, "O191": 1.638, "Ge103": 2.455}, "iao_charge": 1.51, "Si 2p shift, eV": {"HSE06": 3.09, "r²SCAN": 3.14, "PBEsol": 2.82}, "parts_of_PBEsol's_shift_eV": {"initial_state": 1.68, "final_state": 1.14}}, {"atom": "Si132", "place": "5.9 Å into the amorphous SiO₂ from interface 1", "bonds_angstrom": {"O182": 1.612, "O180": 1.618, "O158": 1.619, "O193": 1.625}, "iao_charge": 1.85, "Si 2p shift, eV": {"HSE06": 4.16, "r²SCAN": 4.26, "PBEsol": 3.88}, "parts_of_PBEsol's_shift_eV": {"initial_state": 1.49, "final_state": 2.39}}, {"atom": "Si121", "place": "6.1 Å into the amorphous SiO₂ from interface 2", "bonds_angstrom": {"O176": 1.594, "O195": 1.598, "O145": 1.611, "O147": 1.613}, "iao_charge": 1.86, "Si 2p shift, eV": {"HSE06": 4.05, "r²SCAN": 4.17, "PBEsol": 3.79}, "parts_of_PBEsol's_shift_eV": {"initial_state": 1.32, "final_state": 2.47}}, {"atom": "Si140", "place": "4.1 Å into the amorphous SiO₂ from interface 2", "bonds_angstrom": {"O159": 1.62, "O163": 1.625, "O170": 1.626, "O143": 1.629}, "iao_charge": 1.86, "Si 2p shift, eV": {"HSE06": 4.42, "r²SCAN": 4.52, "PBEsol": 4.12}, "parts_of_PBEsol's_shift_eV": {"initial_state": 1.78, "final_state": 2.34}}, {"atom": "Si112", "place": "3.6 Å into the amorphous SiO₂ from interface 2", "bonds_angstrom": {"H113": 1.466, "O195": 1.614, "O199": 1.62, "O151": 1.637}, "iao_charge": 1.59, "Si 2p shift, eV": {"HSE06": 3.64, "r²SCAN": 3.75, "PBEsol": 3.39}, "parts_of_PBEsol's_shift_eV": {"initial_state": 1.08, "final_state": 2.31}}, {"atom": "Si1", "place": "0.7 Å into the Si₀.₇₅Ge₀.₂₅ from interface 2", "bonds_angstrom": {"H111": 1.462, "O154": 1.637, "Si9": 2.332, "Si10": 2.345}, "iao_charge": 0.69, "Si 2p shift, eV": {"HSE06": 0.91, "r²SCAN": 0.95, "PBEsol": 0.78}, "parts_of_PBEsol's_shift_eV": {"initial_state": 0.18, "final_state": 0.6}}, {"atom": "Si8", "place": "0.8 Å into the Si₀.₇₅Ge₀.₂₅ from interface 2", "bonds_angstrom": {"O185": 1.663, "Si14": 2.362, "Si11": 2.382, "Si7": 2.418}, "iao_charge": 0.59, "Si 2p shift, eV": {"HSE06": 0.99, "r²SCAN": 0.99, "PBEsol": 0.88}, "parts_of_PBEsol's_shift_eV": {"initial_state": 0.57, "final_state": 0.31}}, {"atom": "Si7", "place": "0.8 Å into the Si₀.₇₅Ge₀.₂₅ from interface 2", "bonds_angstrom": {"H110": 1.48, "Si15": 2.361, "Si16": 2.373, "Si8": 2.418}, "iao_charge": 0.1, "Si 2p shift, eV": {"HSE06": 0.14, "r²SCAN": 0.15, "PBEsol": 0.08}, "parts_of_PBEsol's_shift_eV": {"initial_state": -0.12, "final_state": 0.2}}, {"atom": "Si14", "place": "2.1 Å into the Si₀.₇₅Ge₀.₂₅ from interface 2", "bonds_angstrom": {"Si5": 2.33, "Si23": 2.339, "Si22": 2.345, "Si8": 2.362}, "iao_charge": -0.15, "Si 2p shift, eV": {"HSE06": -0.3, "r²SCAN": -0.31, "PBEsol": -0.3}, "parts_of_PBEsol's_shift_eV": {"initial_state": -0.42, "final_state": 0.12}}, {"atom": "Si53", "place": "8.9 Å into the Si₀.₇₅Ge₀.₂₅ from interface 2", "bonds_angstrom": {"Si45": 2.352, "Si62": 2.353, "Si48": 2.354, "Ge63": 2.38}, "iao_charge": 0.02, "Si 2p shift, eV": {"HSE06": -0.01, "r²SCAN": -0.01, "PBEsol": -0.01}, "parts_of_PBEsol's_shift_eV": {"initial_state": -0.01, "final_state": 0.0}}], "agreement_of_the_functionals_on_those_shifts": {"margin": 0.1, "all methods": {"on_each_atom's_sign": {"agree": 13, "disagree": 0, "too_close_to_tell": 3}, "on_each_pair's_order": {"agree": 115, "disagree": 0, "too_close_to_tell": 5}}, "r²SCAN against HSE06": {"on_each_atom's_sign": {"agree": 14, "disagree": 0, "too_close_to_tell": 2}, "on_each_pair's_order": {"agree": 116, "disagree": 0, "too_close_to_tell": 4}, "mean_difference": 0.05, "mean_absolute_difference_as_percent_of_the_mean_size": 2.6, "mean_absolute_difference_in_changes_between_atoms_as_percent_of_their_mean_size": 2.6}, "PBEsol against HSE06": {"on_each_atom's_sign": {"agree": 13, "disagree": 0, "too_close_to_tell": 3}, "on_each_pair's_order": {"agree": 115, "disagree": 0, "too_close_to_tell": 5}, "mean_difference": -0.163, "mean_absolute_difference_as_percent_of_the_mean_size": 8.3, "mean_absolute_difference_in_changes_between_atoms_as_percent_of_their_mean_size": 6.3}}, "PBEsol's initial-state shifts of all the Si atoms, with no hole": [{"layer": "Si₀.₇₅Ge₀.₂₅", "bonded_to": "two Si, one Ge and one H", "atoms": 2, "mean_eV": -0.36, "range_eV": [-0.4, -0.31]}, {"layer": "Si₀.₇₅Ge₀.₂₅", "bonded_to": "three O and one Ge", "atoms": 1, "mean_eV": 1.68}, {"layer": "Si₀.₇₅Ge₀.₂₅", "bonded_to": "two O, one Ge and one Si", "atoms": 4, "mean_eV": 0.88, "range_eV": [0.64, 1.03]}, {"layer": "Si₀.₇₅Ge₀.₂₅", "bonded_to": "three Si and one Ge", "atoms": 55, "mean_eV": 0.01, "range_eV": [-0.23, 0.18]}, {"layer": "Si₀.₇₅Ge₀.₂₅", "bonded_to": "two Si, one H and one O", "atoms": 1, "mean_eV": 0.18}, {"layer": "Si₀.₇₅Ge₀.₂₅", "bonded_to": "three Si and one H", "atoms": 1, "mean_eV": -0.12}, {"layer": "Si₀.₇₅Ge₀.₂₅", "bonded_to": "three O and one Si", "atoms": 1, "mean_eV": 0.8}, {"layer": "Si₀.₇₅Ge₀.₂₅", "bonded_to": "two O and two Si", "atoms": 6, "mean_eV": 1.0, "range_eV": [0.77, 1.17]}, {"layer": "Si₀.₇₅Ge₀.₂₅", "bonded_to": "three Si and one O", "atoms": 3, "mean_eV": 0.3, "range_eV": [0.01, 0.57]}, {"layer": "Si₀.₇₅Ge₀.₂₅", "bonded_to": "four Si", "atoms": 12, "mean_eV": -0.28, "range_eV": [-0.53, -0.06]}, {"layer": "amorphous SiO₂", "bonded_to": "three O and one H", "atoms": 1, "mean_eV": 1.08}, {"layer": "amorphous SiO₂", "bonded_to": "four O", "atoms": 26, "mean_eV": 1.52, "range_eV": [1.05, 1.86]}], "median minutes for one hole on 32 CPUs, with each functional starting from the last one's orbitals": {"PBEsol": 3.7, "r²SCAN": 4.6, "HSE06": 19.7}, "run_times": ["single points of the ground state in VASP, in PBEsol, then r²SCAN, then HSE06 (208 atoms): 2,430 s on 32 vCPUs (AMD EPYC).", "single points with a core hole in VASP, in PBEsol, then r²SCAN, then HSE06, 16 runs (208 atoms): 1,120 to 2,847 s each on 32 vCPUs (AMD EPYC, Intel Xeon)."]}